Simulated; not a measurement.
{"formula": "RbNa2ScCl6", "space_group": "C2", "property": "electric field gradients and quadrupole couplings", "method": {"name": "r²SCAN+rVV10", "program": "dft", "known_error": "In our tests on 74 crystals, 83 quadrupole couplings of various elements lay typically 10% from the measured ones, and within 25% four times in five, though small ones can be far off."}, "notes": ["The gradients are for atoms at rest. Vzz is the tensor's principal value of largest size. A coupling is the size of eQVzz/h, for the isotope's tabulated quadrupole moment Q (Stone, IAEA, INDC(NDS)-0833, 2021). A site's number counts its element's sites in the structure's order.", "The remaining notes are on the crystal's structure and ground state.", "The gap of a halide in r²SCAN+rVV10 is typically 25 to 35% too narrow, by our tests."], "structure": {"cell": {"a": 6.759, "b": 11.642, "c": 8.008, "beta": 107.47}, "sites": [["Rb", "2a", 0, 0, 0], ["Na", "2b", 0, 0.1544, 0.5], ["Na", "2b", 0, 0.4858, 0.5], ["Sc", "2b", 0, 0.8192, 0.5], ["Cl", "4c", 0.2185, 0.9712, 0.6883], ["Cl", "4c", 0.2194, 0.6673, 0.6881], ["Cl", "4c", 0.2349, 0.8197, 0.311]], "relaxed_in": "r²SCAN+rVV10", "starting_structure": "a calculated one, made by putting other elements into a structure from the Materials Project or the Crystallography Open Database and relaxing it with the learned potential PET-OMat"}, "values": {"sites": {"Rb": {"Vzz_1e21_V_per_m2": -3.28, "asymmetry": 0.27, "isotope": "87Rb", "quadrupole_coupling_size_MHz": 10.6, "highest_NQR_line_MHz": 5.37}, "Na1": {"Vzz_1e21_V_per_m2": 0.24, "asymmetry": 0.31, "isotope": "23Na", "quadrupole_coupling_size_MHz": 0.606, "highest_NQR_line_MHz": 0.308}, "Na2": {"Vzz_1e21_V_per_m2": 0.24, "asymmetry": 0.3, "isotope": "23Na", "quadrupole_coupling_size_MHz": 0.614, "highest_NQR_line_MHz": 0.312}, "Sc": {"Vzz_1e21_V_per_m2": -0.103, "asymmetry": 0.04, "isotope": "45Sc", "quadrupole_coupling_size_MHz": 0.548, "highest_NQR_line_MHz": 0.117}, "Cl1": {"Vzz_1e21_V_per_m2": 4.27, "asymmetry": 0.26, "Vzz_axis": "towards a neighbouring Sc", "isotope": "35Cl", "quadrupole_coupling_size_MHz": 8.44, "highest_NQR_line_MHz": 4.27}, "Cl2": {"Vzz_1e21_V_per_m2": 5.12, "asymmetry": 0.03, "Vzz_axis": "towards a neighbouring Sc", "isotope": "35Cl", "quadrupole_coupling_size_MHz": 10.1, "highest_NQR_line_MHz": 5.05}, "Cl3": {"Vzz_1e21_V_per_m2": 4.21, "asymmetry": 0.25, "Vzz_axis": "towards a neighbouring Sc", "isotope": "35Cl", "quadrupole_coupling_size_MHz": 8.32, "highest_NQR_line_MHz": 4.2}}}, "ground_state": {"method": "r²SCAN+rVV10", "program": "dft", "energy_above_hull_meV_per_atom": 27, "magnetic_order": "none"}, "notes_on_the_results": {"notes": ["By Löwdin's projections, Cl1's p orbital along the axis of Vzz holds 1.82 electrons, and the two across it 1.91 each on average; Cl2's p orbital along the axis of Vzz holds 1.82 electrons, and the two across it 1.91 each on average; Cl3's p orbital along the axis of Vzz holds 1.82 electrons, and the two across it 1.91 each on average. These counts move charge from anions to cations, so they compare only between sites with like neighbours, and to about 0.03 electron. In our tests an imbalance of under 0.2 electron followed the gradient poorly."]}, "run_times": {"this_property": ["r²SCAN+rVV10 single point with electric field gradients (10 atoms, 180 k-points): 12 s on 16 vCPUs (Intel Xeon).", "r²SCAN+rVV10 single point (10 atoms, 180 k-points): 19 s on 16 vCPUs (Intel Xeon).", "Together these used 8.3 vCPU-minutes."]}}